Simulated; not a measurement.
{"formula": "LiCa2CuH6", "space_group": "Fm-3m", "property": "band gap", "method": {"name": "HSE06, without phonons or spin–orbit coupling, but for the values that name the coupling", "program": "dft", "known_error": "In our tests on 80 compounds of Cu or Ag, HSE06 missed the measured gap by 0.35 eV on average, and was usually too narrow."}, "structure": {"cell": {"a": 7.218}, "sites": [["Li", "4a", 0, 0, 0], ["Ca", "8c", 0.25, 0.25, 0.25], ["Cu", "4b", 0.5, 0.5, 0.5], ["H", "24e", 0.2548, 0, 0]], "relaxed_in": "r²SCAN", "starting_structure": "a calculated one from the Open Quantum Materials Database"}, "values": {"band_gap_eV": 1.01, "gap_type": "direct", "valence_top_at": "X", "conduction_bottom_at": "X", "least_direct_gap_eV": 1.01, "band_gap_with_spin_orbit_eV": 1.01}, "ground_state": {"method": "r²SCAN", "program": "dft", "energy_above_hull_meV_per_atom": 48, "band_gap_eV": 0.48, "magnetic_order": "none"}, "notes_on_the_results": {"notes": ["Spin–orbit coupling doesn't change the gap in r²SCAN on this structure, and so is taken not to change HSE06's."]}, "run_times": {"this_property": ["HSE06 single point (10 atoms, 6×6×6 k-mesh): 12 s on 16 vCPUs (Intel Xeon).", "r²SCAN+SOC single point with band energies (10 atoms, 6×6×6 k-mesh, with a search for the band edges over many further k-points): 6 s on 16 vCPUs (Intel Xeon).", "Together these used 4.8 vCPU-minutes.", "Of these, the runs added for a study of the band edges with spin–orbit coupling (methods run: r²SCAN+SOC) used 96 vCPU-seconds.", "A calculation may also rest on runs that weren't added for it."]}}